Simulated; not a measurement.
{"step": "SiH3N(CH3)2* → SiH2N(CH3)2* + H*", "face": "δ-Ni₂Si(100)", "about": "Part of a network of reactions for the thermal atomic layer deposition of Ni2Si on itself. The slab was cut from the crystal at rev-vdW-DF2's lattice (a = 5.016, b = 3.715, c = 7.040 Å), and is 6.9 Å thick, with its lowest 44% of atoms held and Ni outermost. In rev-vdW-DF2 it had the lowest surface energy, by only 1 to 3%, of 57 endings of 9 low-index faces that aren't polar, each in its smallest cell, at chemical potentials midway between those of the film's equilibria with its two neighbouring solids. In rev-vdW-DF2's tests of this slab with Cl, CO and an adatom, a finer k-mesh than the energies' moved an energy of adsorption by up to 0.007 eV (0.5%), a wider cell (where the site was the same) by 0.009 eV (0.7%), and more held layers by 0.07 eV (5.0%), where the percentages are of those energies' mean size. The film is taken to be this form of the crystal, though it may grow in another, or be amorphous.", "method": "Plane-wave PAW DFT in our DFT code. rev-vdW-DF2 made the structures and vibrations, from starts that learned potentials proposed, and r²SCAN+rVV10, optB88-vdW and RPBE are single points on those structures. optB88-vdW is close kin to rev-vdW-DF2, so their agreement shows little, and RPBE has no dispersion, so it binds large fragments too weakly. A star marks what is adsorbed. Each fragment is alone in its cell on a clean face, where a film that grows is crowded and rough. Energies are electronic, with no zero-point energy unless they say so. The slab is Ni48Si24, with its lowest 32 atoms held, in a cell of 1.05 nm² by 25 Å, with a dipole correction. Its k-mesh is 2×2 shifted for structures and 3×3 for energies, which are extrapolated from a Gaussian smearing of 0.2 eV. Each energy had a search for lower electronic states. rev-vdW-DF2's also tested for a magnet, and the other methods have spin only where it found one. Wavenumbers are with the slab held still, so by the reduced mass the stretch of a bond to one of its atoms is too low, by up to about half where that atom is much the lighter. Reactants and products are each at their lowest found, and apart, from runs that aren't among those timed here. For a metal complex that any cycle doses, a whole silane, H2, O2, O3 and N2O, that is only among the forms in which it lands from the gas. Free molecules and solids were relaxed in rev-vdW-DF2 too, in cells and meshes of their own, and each method has one cutoff for them and the slab. Atoms count as bonded within 1.22 times the sum of their covalent radii plus 0.1 Å, and hollows of different stacking aren't told apart.", "search": "The learned potential PET-MAD began 18 scans and 40 guesses with the bonds half made, and refined the lowest, which it also tried at 24 other places. Another learned potential climbed from 32 copies of the lowest tops. DFT tried 4 of the lowest paths, and a lower one may exist. Moves between sites and conformers are taken to be faster than the step. One calculator jumped between all these structures, which is the likely cause of any warning on its trajectory's energy.", "known_errors": ["Against 15 barriers of small molecules on Ru, Rh, Ir and NiAl, derived from measurements (three are those of functionals that match molecular beams, one of them RPBE), the mean absolute error was 0.41 eV (46% of the mean size) in rev-vdW-DF2, 0.50 (55%) in r²SCAN+rVV10, 0.35 (39%) in optB88-vdW and 0.16 (18%) in RPBE. On average rev-vdW-DF2 put the 7 from the gas 0.56 eV (77%) too low, the 5 splittings on the surface 0.29 eV (31%) too low and the 3 recombinations 0.28 eV (22%) too high. In rev-vdW-DF2, 29 differences between them of over 0.2 eV (0.87 on average) were 58% off, and 86% had the right sign. So rev-vdW-DF2 missed our pass mark (0.2 eV and 25%, with differences under 50% off and 85% right in sign). RPBE met it. Trends between faces are barely tested. No measured case had a halogen, a precursor or a large ligand, or was on Mo or a silicide.", "A random 162 steps were searched again on PET-MAD alone, about three times as hard and from another seed. In rev-vdW-DF2 its top was over 0.1 eV lower (about 14% of a typical barrier) in 24, and that much higher in 11. Only 10 of the lower ones were converged saddles that lead to the products, and those were at most 0.5 eV lower.", "As a test of the program alone, VASP made r²SCAN+rVV10 single points on the same structures for 1099 steps of smaller fragments without spin. Its barriers differed from our DFT code's by a mean 0.004 eV (0.6% of their mean size), and by at most 0.03."], "outcome": "The top is a saddle that was converged on DFT's forces, with a negative curvature along its mode. DFT relaxations from its two sides gave the structures before and after it. Those could stop at 0.05 eV/Å, so either may be a shelf and no true minimum.", "top_above_the_reactants_eV": {"rev-vdW-DF2": 0.16, "r²SCAN+rVV10": 0.13, "optB88-vdW": 0.18, "RPBE": 0.07, "range": "0.11 eV, 81% of their mean size (0.05 eV without RPBE)"}, "top_above_the_free_molecule_eV": {"rev-vdW-DF2": -2.1, "r²SCAN+rVV10": -2.43, "optB88-vdW": -1.98, "RPBE": -1.07, "range": "1.36 eV, 72% of their mean size (0.45 eV without RPBE)", "signs": "agree"}, "reaction_energy_eV": {"rev-vdW-DF2": -0.45, "r²SCAN+rVV10": -0.59, "optB88-vdW": -0.29, "RPBE": -0.5, "range": "0.30 eV, 66% of their mean size (0.30 eV without RPBE)", "signs": "agree"}, "rates": {"about": "By transition-state theory, at kT/h over the highest in free energy of the top and the two sides, with no tunnelling, diffusion or count of equivalent paths. Where two fragments meet, a constant is per site, and is to be multiplied by both coverages. The adsorbate's atoms vibrate harmonically on a rigid slab, with imaginary modes and those under 50 cm⁻¹ raised to that, which understates the entropy of what is loosely bound.", "°C": [200, 300, 400], "forward": {"rev-vdW-DF2_zero_point_change_to_the_top_eV": -0.09, "rev-vdW-DF2_prefactor_over_the_top_at_300_°C_per_s": "4.3e+13", "log10_rate_constant_per_s": {"rev-vdW-DF2": [12.8, 13.0, 13.1], "r²SCAN+rVV10": [13.0, 13.1, 13.1], "optB88-vdW": [12.6, 12.8, 13.0], "RPBE": [13.0, 13.1, 13.1], "range": [0.4, 0.3, 0.1], "range_without_RPBE": [0.4, 0.3, 0.1]}}, "backward": {"rev-vdW-DF2_zero_point_change_to_the_top_eV": -0.03, "rev-vdW-DF2_prefactor_over_the_top_at_300_°C_per_s": "6.2e+12", "log10_rate_constant_per_s": {"rev-vdW-DF2": [6.7, 7.8, 8.5], "r²SCAN+rVV10": [5.3, 6.6, 7.4], "optB88-vdW": [8.1, 9.0, 9.6], "RPBE": [6.3, 7.4, 8.2], "range": [2.8, 2.4, 2.2], "range_without_RPBE": [2.8, 2.4, 2.2]}}, "from_the_gas": {"about": "Of an ideal gas that is trapped at every collision, and then either leaves or takes this step, on 15 sites a nm².", "collisions_per_site_and_s_at_10_Pa": [9300.0, 8500.0, 7800.0], "log10_chance_per_collision": {"rev-vdW-DF2": [0.0, 0.0, 0.0], "r²SCAN+rVV10": [0.0, 0.0, 0.0], "optB88-vdW": [0.0, 0.0, 0.0], "RPBE": [0.0, 0.0, 0.0], "range": [0.0, 0.0, 0.0], "range_without_RPBE": [0.0, 0.0, 0.0]}}}, "in_rev-vdW-DF2": {"apart": {"SiH3N(CH3)2*": "N to 1 Ni; Si to 2 Ni and 1 Si; H to 1 Ni (×2)", "SiH2N(CH3)2*": "Si to 3 Ni; H to 1 Ni (×2)", "H*": "H to 2 Ni"}, "along_the_path": {"before": {"eV_against_the_top_on_the_structures_mesh": -0.01, "parting_Si10–H12_Å": 1.8, "bonded": "H to 1 Ni (×3); Si to 2 Ni"}, "top": {"eV_against_the_top_on_the_structures_mesh": 0.0, "parting_Si10–H12_Å": 2.03, "bonded": "H to 1 Ni (×3); Si to 2 Ni"}, "after": {"eV_against_the_top_on_the_structures_mesh": -0.03, "parting_Si10–H12_Å": 2.43, "bonded": "H to 1 Ni (×2); Si to 2 Ni; H to 1 Ni and 1 Si"}}, "at_the_top": {"bonds_to_the_slab_Å": {"H8–Ni(s)": [1.82], "Si10–Ni(s)": [2.25, 2.3], "H11–Ni(s)": [1.59], "H12–Ni(s)": [1.53]}, "own_bonds_Å": {"C1–N5": 1.46, "N5–C6": 1.43, "C6–H8": 1.16, "N5–Si10": 1.75, "Si10–H11": 1.7, "Si10–H13": 1.49}, "bader_charge_e": 0.1, "bader_charges_e": {"C1": 0.34, "N5": -1.41, "C6": 0.36, "Si10": 2.14}, "work_function_eV": {"clean": 4.95, "with_it": 4.39}, "d_band_centre_of_the_bonded_atoms_when_clean_eV": -1.44, "largest_move_of_a_slab_atom_Å": 0.42, "wavenumbers_cm-1": "337i 57 68 94 154 176 203 270 315 346 363 419 451 547 641 723 767 956 1018 1063 1096 1121 1171 1255 1310 1389 1408 1425 1431 1450 1577 1740 2132 2306 2830 2936 2942 3004 3051", "structure_Å": "C1 0.00 0.00 2.99; H2 0.37 -0.45 3.92; H3 0.74 -0.19 2.18; H4 -0.06 1.09 3.13; N5 -1.31 -0.54 2.64; C6 -1.34 -1.97 2.56; H7 -2.35 -2.36 2.40; H8 -0.65 -2.37 1.71; H9 -0.90 -2.44 3.46; Si10 -2.43 0.47 1.77; H11 -3.74 -0.61 1.68; H12 -1.18 1.87 1.00; H13 -2.94 1.50 2.72; Ni(s) -0.90 -3.00 0.01; Ni(s) -1.81 1.32 -0.28; Ni(s) -3.60 -0.50 0.10"}}, "doubts": ["Some of these results are doubtful; see the notes after them."], "notes_on_the_results": {"doubts": ["On PET-MAD the molecule broke as it landed in 17 of 112 tries, so it probably also has a faster way to split than this one."]}, "run_times": ["a search for a fragment's poses with the learned potential PET-MAD (85 atoms): 817 s on 16 vCPUs (AMD EPYC).", "a search for a step's saddles with the learned potential PET-MAD (85 atoms): 902 s on 16 vCPUs (AMD EPYC).", "rev-vdW-DF2 search for a saddle and its ends in our DFT code, with the learned potential PET-MAD choosing the steps, 2 runs (85 atoms): 367 to 2,219 s each on 16 vCPUs (Intel Xeon).", "rev-vdW-DF2 relaxation of a slab in our DFT code (72 atoms): 23 s on 16 vCPUs (AMD EPYC).", "rev-vdW-DF2 single point on a slab in our DFT code, with a search for lower electronic states, 3 runs (72 to 85 atoms): 17 to 487 s each on 16 vCPUs (AMD EPYC).", "r²SCAN+rVV10 single point on a slab in our DFT code, with a search for lower electronic states, 2 runs (72 to 85 atoms): 100 to 134 s each on 16 vCPUs (AMD EPYC).", "optB88-vdW single point on a slab in our DFT code, with a search for lower electronic states, 2 runs (72 to 85 atoms): 37 to 50 s each on 16 vCPUs (AMD EPYC).", "RPBE single point on a slab in our DFT code, with a search for lower electronic states, 2 runs (72 to 85 atoms): 30 to 147 s each on 16 vCPUs (AMD EPYC, Intel Xeon).", "searches for saddles and their ends with a learned potential, and not DFT (85 atoms): 46 s on one shared H100.", "rev-vdW-DF2 force constants of an adsorbate by finite differences in our DFT code, 3 runs (85 atoms): 352 to 677 s each on 16 vCPUs (AMD EPYC, Intel Xeon)."]}